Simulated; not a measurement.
{"formula": "Nb4AlC3", "space_group": "P6_3/mmc", "property": "optical response and colour of a metal", "method": {"name": "r²SCAN", "program": "dft", "known_error": "In our tests on 21 metals, its reflectance near 633 nm missed the measured one by 4 percentage points in the median, but by 19 to 28 in copper, TiN and AuAl₂, and in an earlier test by 38 in VN."}, "notes": ["The spectrum is that of independent particles, without local fields or spin–orbit coupling. The free electrons' damping isn't calculated, but taken as 0.1 eV. The transitions between bands are smeared by 0.1 eV, and their lifetimes, which would smooth peaks and dips, are left out.", "A reflectance is a flat surface's at normal incidence, and the colour is that of its mirror reflection in daylight. They and ε are means over polarisations. The film is free-standing and has that mean ε, and the sunlight is AM1.5G. The sphere is far smaller than the wavelength, and a value for a range is a mean over photon energy.", "The lowest plasmon is taken as the first energy at which ε₁ rises through zero with an ε₂ under 2, or under 5 if that zero is sharp. The strongest peak of energy loss can lie far higher. Over 8 eV ε₁ often grazes zero, so the plasmon can be many eV wide, and another zero could have counted. Its energy hasn't been tested against measurement."], "structure": {"cell": {"a": 3.142, "c": 24.278}, "sites": [["Nb", "4e", 0, 0, 0.157], ["Nb", "4f", "1/3", "2/3", 0.0552], ["Al", "2c", "1/3", "2/3", 0.25], ["C", "2a", 0, 0, 0], ["C", "4f", "1/3", "2/3", 0.6083]], "relaxed_in": "r²SCAN", "starting_structure": "a calculated one from the Materials Project"}, "values": {"unscreened_plasma_energy_of_free_electrons_eV": 3.06, "least_unscreened_plasma_energy_over_polarisations_eV": 2.14, "polarisation_of_plasmon_and_onset": "across c", "lowest_plasmon_eV": 22.31, "interband_onset_eV": null, "reflectance_percent": {"450 nm": 56, "550 nm": 56, "633 nm": 58, "650 nm": 58}, "permittivity_at_633_nm": {"ε1": 12, "ε2": 36}, "interband_ε2": {"0.5 eV": 39, "0.75 eV": 18, "1 eV": 10, "1.25 eV": 14, "1.5 eV": 32, "2 eV": 36, "3 eV": 21, "5 eV": 11}, "colour_CIELAB": {"L*": 80, "a*": 1, "b*": 1, "C*": 1}, "sunlight_absorbed_by_an_opaque_piece_percent": 45, "daylight_through_a_10_nm_film_percent": 15, "width_of_hyperbolic_range_eV": 0.0, "absorption_of_a_small_sphere_in_water_um2_per_um3": {"400 to 700 nm": 9.5, "700 to 1350 nm": 2.5}, "mean_interband_ε2_from_800_to_2500_nm": 20}, "ground_state": {"method": "r²SCAN", "program": "dft", "energy_above_hull_meV_per_atom": 10, "magnetic_order": "none"}, "notes_on_the_results": {"notes": ["The free electrons' plasma energy is 3.06 eV (3.4 across c and 2.1 along c). The plasmon is given for light polarised across c, where the crystal conducts best. That polarisation's ε₁ first rises through zero at 0.87 eV, but with an ε₂ of 13 that is too damped to count as a plasmon. The lowest zero that is sharp, or has little loss, is the plasmon at 22.31 eV.", "Up to 8 eV, the mean ε₂ of the transitions between bands has a local peak of 37 at 1.7 eV. For light polarised across c, the ε₂ of the transitions between bands is already over 1 at 0.3 eV, the lowest energy that is looked at, so no onset is given. A clear window, in which it stays under 1 just above the plasmon, is looked for only where the plasmon lies under 5 eV.", "At 633 nm, by axis, ε is 14 + 28i across c and 7.1 + 51i along c. Depending on the polarisation, it reflects 55% across c and 66% along c, a contrast of 11 points.", "Between 0.5 and 5 eV, a small sphere of it in water absorbs with its most prominent peak at 0.87 eV, where its cross-section for each volume is 5.0 μm² per μm³ and ε is −0.01 + 13i for the polarisation that absorbs most. By 5 eV that cross-section has risen further, to 44. The sphere's plasmon needs ε₁ near −3.5 and a small ε₂.", "From 2.79 eV to 4.82 eV, ε₁ is negative for one polarisation and positive for another, and that is the widest of several such stretches. But to count as hyperbolic it has to be larger in size than ε₂ in both, and no such range is 0.05 eV wide. Within that stretch it comes nearest at 2.92 eV, where ε is −5.0 + 27i across c and 2.4 + 16i along c."]}, "run_times": {"this_property": ["r²SCAN single point with independent-particle optics (16 atoms, 392 k-points, 106 empty bands): 27 min on 4 vCPUs (AMD EPYC)."]}}